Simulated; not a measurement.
{"material": "MoO₃ on ZrNCl", "family": "stacked monolayers of unlike semiconductors", "design": {"first": "ZrNCl", "second": "MoO3"}, "what": "The band offsets of one monolayer on another. The barrier for an electron is the second sheet's conduction edge less the first's, and for a hole the first's valence edge less the second's. Where a sheet's two faces are of different elements, the one named last faces the other sheet. A polar sheet's free structure may be given either way up. No sheet's stability was tested. Structures are Cartesian, in Å.", "method": "The programs are VASP 6.6.1 (our patched build r9) and our DFT code, both without spin polarisation. Each free sheet is relaxed in r²SCAN+rVV10 in VASP, within its structure type, after a rough relaxation in PBEsol. Its band edges against the vacuum are from HSE06 in VASP, plus a shift by spin–orbit coupling. Its r²SCAN edges, which are given for comparison, are also VASP's, without the coupling. For ZrNCl, the spin–orbit shift is from r²SCAN in VASP. For MoO₃, the spin–orbit shift is from r²SCAN in VASP. A slightly strained common cell gives the spacing, the binding and the dipole that joining makes, which is added to the offsets. The stack is relaxed in r²SCAN+rVV10 in VASP, with no dipole correction, and then in our DFT code, with a dipole correction, to forces of 0.03 eV/Å. Its binding and dipole are from single points in r²SCAN+rVV10 in our DFT code, with a dipole correction and without spin–orbit coupling. The common cell stands for a twisted or incommensurate stack, on which the spacing and binding depend. The sheets' mixing of states and screening of each other are left out, as are excitons, and an alloy is one ordered cell. The check against measurements used only VASP, with spin–orbit shifts from r²SCAN, so the steps in our DFT code are untested against measurement.", "check_against_measurements": {"summary": "No barrier for electrons was scored against a measurement in this family. Five between dichalcogenides of Mo, W or Pt were missed by 0.07 eV on average (Baranowski 2017, Li 2021, Catanzaro 2023, Zhao 2024, Zhang 2025). The one that was found for another sheet, from MoS₂ into BN, is converted from two measurements for holes that disagree (Xing 2020, Huberich 2026), and the calculation is 1.3 eV under their mean. The barrier for holes failed its check, mostly through doubtful measurements that it missed by up to 2.8 eV, as from WSe₂ into SnS₂ (Zribi 2019). It was 0.4 to 0.5 eV too small into BN from three dichalcogenides (Ulstrup 2019, Sushko 2020, Magorrian 2022), and 0.4 too large from MoSe₂ into PbI₂ (Xiao 2020). From WS₂ into GaS it is 0.97 eV, against 0.58 for stoichiometric GaS and 0.92 for a sulphur-poor film (Lu 2021). The least change below is a guess from those misses. No binding energy was checked.", "properties": {"barrier for electrons": {"bar": "unchecked", "least_change_taken_as_resolved": "0.6 eV"}}, "failed": {"barrier for holes": "an error in a change of 1.12 eV, against a bar of 0.35 and 1.07 for predicting no change, mostly through three doubtful measurements among nine"}}, "first": {"name": "ZrNCl", "formula": "ZrNCl", "structure_type": "like β-ZrNCl", "edges_against_the_facing_vacuum_eV": {"r2SCAN": {"valence": -6.923, "conduction": -4.716}, "HSE06": {"valence": -7.365, "conduction": -4.481}, "HSE06_with_spin_orbit_shift": {"valence": -7.365, "conduction": -4.483}}, "edges_in_this_cell's_zone": ["Γ", "K"], "gap_eV": 2.881, "least_direct_gap_eV": 3.187, "vacuum_rise_from_far_to_facing_side_eV": -0.0, "before_relaxing": {"symbols": ["Cl", "Zr", "N", "N", "Zr", "Cl"], "cell": [[3.62, 0.0, 0.0], [-1.81, 3.135012, 0.0], [0.0, 0.0, 20.143708]], "positions": [[1.81, 1.045004, 7.0], [0.0, 0.0, 8.771854], [-0.0, 2.090008, 9.221854], [0.0, 0.0, 10.921854], [-0.0, 2.090008, 11.371854], [1.81, 1.045004, 13.143708]]}, "relaxed": {"symbols": ["Cl", "Zr", "N", "N", "Zr", "Cl"], "cell": [[3.605669, 0.0, 0.0], [-1.802835, 3.122601, 0.0], [0.0, 0.0, 20.232315]], "positions": [[1.802835, 1.040867, 7.0], [0.0, -0.0, 8.803427], [0.0, 2.081734, 9.259078], [0.0, -0.0, 10.973237], [0.0, 2.081734, 11.428889], [1.802835, 1.040867, 13.232315]]}}, "second": {"name": "MoO3", "formula": "MoO3", "structure_type": "a double layer of distorted octahedra, as in α-MoO₃", "edges_against_the_facing_vacuum_eV": {"r2SCAN": {"valence": -8.872, "conduction": -6.752}, "HSE06": {"valence": -9.577, "conduction": -6.537}, "HSE06_with_spin_orbit_shift": {"valence": -9.576, "conduction": -6.539}}, "edges_in_this_cell's_zone": ["1.18 Å⁻¹ from Γ", "Γ"], "gap_eV": 3.037, "least_direct_gap_eV": 4.009, "vacuum_rise_from_far_to_facing_side_eV": 0.0, "before_relaxing": {"symbols": ["Mo", "O", "Mo", "O", "O", "O", "O", "O"], "cell": [[3.697, 0.0, 0.0], [0.0, 3.962, 0.0], [0.0, 0.0, 20.131664]], "positions": [[2.77275, 0.33677, 8.661814], [0.92425, 0.007528, 9.180178], [0.92425, 3.62523, 11.46985], [2.77275, 2.064598, 8.844766], [2.77275, 3.954472, 10.951486], [2.77275, 0.137878, 7.0], [0.92425, 1.897402, 11.286898], [0.92425, 3.824122, 13.131664]]}, "relaxed": {"symbols": ["Mo", "O", "Mo", "O", "O", "O", "O", "O"], "cell": [[3.667456, 0.0, 0.0], [0.0, 3.869042, 0.0], [0.0, 0.0, 20.28206]], "positions": [[2.750592, 0.274775, 8.664203], [0.916864, -0.008938, 9.208297], [0.916864, 3.594267, 11.617857], [2.750592, 2.016158, 8.907347], [2.750592, 3.877981, 11.073763], [2.750592, 0.137894, 7.0], [0.916864, 1.852884, 11.374713], [0.916864, 3.731148, 13.28206]]}}, "alignment": "type II, with electrons in MoO₃ and holes in ZrNCl, 0.84 eV apart", "barriers_from_first_into_second_eV": {"electron": -2.046, "hole": 2.202}, "stack": {"principal_strains": [[0.0164, 0.0086], [-0.0084, -0.0156]], "spacing_A": 2.845, "rigid_binding_meV_per_A2": 9.11, "rise_of_second_sheet_by_the_dipole_eV": 0.009, "before_relaxing": {"symbols": ["Cl", "Zr", "N", "N", "Zr", "Cl", "Cl", "Zr", "N", "N", "Zr", "Cl", "Cl", "Zr", "N", "N", "Zr", "Cl", "Cl", "Zr", "N", "N", "Zr", "Cl", "Cl", "Zr", "N", "N", "Zr", "Cl", "Cl", "Zr", "N", "N", "Zr", "Cl", "Cl", "Zr", "N", "N", "Zr", "Cl", "Cl", "Zr", "N", "N", "Zr", "Cl", "Cl", "Zr", "N", "N", "Zr", "Cl", "Cl", "Zr", "N", "N", "Zr", "Cl", "Cl", "Zr", "N", "N", "Zr", "Cl", "Cl", "Zr", "N", "N", "Zr", "Cl", "Mo", "O", "Mo", "O", "O", "O", "O", "O", "Mo", "O", "Mo", "O", "O", "O", "O", "O", "Mo", "O", "Mo", "O", "O", "O", "O", "O", "Mo", "O", "Mo", "O", "O", "O", "O", "O", "Mo", "O", "Mo", "O", "O", "O", "O", "O", "Mo", "O", "Mo", "O", "O", "O", "O", "O", "Mo", "O", "Mo", "O", "O", "O", "O", "O", "Mo", "O", "Mo", "O", "O", "O", "O", "O", "Mo", "O", "Mo", "O", "O", "O", "O", "O", "Mo", "O", "Mo", "O", "O", "O", "O", "O"], "cell": [[7.273387, 0.0, 0.0], [1e-06, 19.042848, 0.0], [0.0, 0.0, 29.502375]], "positions": [[3.636693, 4.231745, 7.0], [5.455041, 3.173808, 8.803427], [3.636694, 2.115872, 9.259078], [5.455041, 3.173808, 10.973237], [3.636694, 2.115872, 11.428889], [3.636693, 4.231745, 13.232315], [1.818347, 1.057937, 7.0], [3.636694, -0.0, 8.803427], [1.818347, 17.984912, 9.259078], [3.636694, -0.0, 10.973237], [1.818347, 17.984912, 11.428889], [1.818347, 1.057937, 13.232315], [3.636694, 10.579361, 7.0], [5.455041, 9.521424, 8.803427], [3.636694, 8.463488, 9.259078], [5.455041, 9.521424, 10.973237], [3.636694, 8.463488, 11.428889], [3.636694, 10.579361, 13.232315], [1.818347, 7.405553, 7.0], [3.636694, 6.347616, 8.803427], [1.818347, 5.28968, 9.259078], [3.636694, 6.347616, 10.973237], [1.818347, 5.28968, 11.428889], [1.818347, 7.405553, 13.232315], [-0.0, 4.231745, 7.0], [1.818347, 3.173808, 8.803427], [-0.0, 2.115872, 9.259078], [1.818347, 3.173808, 10.973237], [-0.0, 2.115872, 11.428889], [-0.0, 4.231745, 13.232315], [5.45504, 1.057937, 7.0], [0.0, 0.0, 8.803427], [5.455041, 17.984912, 9.259078], [0.0, 0.0, 10.973237], [5.455041, 17.984912, 11.428889], [5.45504, 1.057937, 13.232315], [3.636694, 16.926977, 7.0], [5.455041, 15.86904, 8.803427], [3.636694, 14.811104, 9.259078], [5.455041, 15.86904, 10.973237], [3.636694, 14.811104, 11.428889], [3.636694, 16.926977, 13.232315], [1.818347, 13.753169, 7.0], [3.636694, 12.695232, 8.803427], [1.818347, 11.637296, 9.259078], [3.636694, 12.695232, 10.973237], [1.818347, 11.637296, 11.428889], [1.818347, 13.753169, 13.232315], [0.0, 10.579361, 7.0], [1.818347, 9.521424, 8.803427], [0.0, 8.463488, 9.259078], [1.818347, 9.521424, 10.973237], [0.0, 8.463488, 11.428889], [0.0, 10.579361, 13.232315], [5.45504, 7.405553, 7.0], [0.0, 6.347616, 8.803427], [5.455041, 5.28968, 9.259078], [0.0, 6.347616, 10.973237], [5.455041, 5.28968, 11.428889], [5.45504, 7.405553, 13.232315], [0.0, 16.926977, 7.0], [1.818348, 15.86904, 8.803427], [1e-06, 14.811104, 9.259078], [1.818348, 15.86904, 10.973237], [1e-06, 14.811104, 11.428889], [0.0, 16.926977, 13.232315], [5.455041, 13.753169, 7.0], [1e-06, 12.695232, 8.803427], [5.455041, 11.637296, 9.259078], [1e-06, 12.695232, 10.973237], [5.455041, 11.637296, 11.428889], [5.455041, 13.753169, 13.232315], [3.03752, 0.44048, 20.838172], [1.219174, 19.20405, 20.294078], [1.219174, 3.708089, 17.884518], [3.03752, 2.154646, 20.595028], [3.03752, 3.987369, 18.428612], [3.03752, 0.305739, 22.502375], [1.219173, 1.993924, 18.127662], [1.219174, 3.842831, 16.220315], [3.03752, 4.24905, 20.838172], [1.219174, 3.969771, 20.294078], [1.219174, 7.516659, 17.884518], [3.03752, 5.963215, 20.595028], [3.037521, 7.795938, 18.428612], [3.03752, 4.114308, 22.502375], [1.219174, 5.802493, 18.127662], [1.219174, 7.6514, 16.220315], [3.037521, 8.05762, 20.838172], [1.219174, 7.778341, 20.294078], [1.219174, 11.325229, 17.884518], [3.037521, 9.771785, 20.595028], [3.037521, 11.604508, 18.428612], [3.037521, 7.922878, 22.502375], [1.219174, 9.611063, 18.127662], [1.219174, 11.45997, 16.220315], [3.037521, 11.866189, 20.838172], [1.219174, 11.586911, 20.294078], [1.219174, 15.133798, 17.884518], [3.037521, 13.580355, 20.595028], [3.037521, 15.413078, 18.428612], [3.037521, 11.731448, 22.502375], [1.219174, 13.419633, 18.127662], [1.219174, 15.26854, 16.220315], [3.037521, 15.674759, 20.838172], [1.219174, 15.39548, 20.294078], [1.219174, 18.942368, 17.884518], [3.037521, 17.388924, 20.595028], [3.03752, 0.178799, 18.428612], [3.037521, 15.540017, 22.502375], [1.219174, 17.228202, 18.127662], [1.219174, 19.077109, 16.220315], [6.674214, 0.44048, 20.838172], [4.855868, 19.20405, 20.294078], [4.855867, 3.708089, 17.884518], [6.674214, 2.154646, 20.595028], [6.674214, 3.987369, 18.428612], [6.674214, 0.305739, 22.502375], [4.855867, 1.993924, 18.127662], [4.855867, 3.842831, 16.220315], [6.674214, 4.24905, 20.838172], [4.855867, 3.969771, 20.294078], [4.855867, 7.516659, 17.884518], [6.674214, 5.963215, 20.595028], [6.674214, 7.795938, 18.428612], [6.674214, 4.114308, 22.502375], [4.855867, 5.802493, 18.127662], [4.855867, 7.6514, 16.220315], [6.674214, 8.05762, 20.838172], [4.855867, 7.778341, 20.294078], [4.855868, 11.325229, 17.884518], [6.674214, 9.771785, 20.595028], [6.674214, 11.604508, 18.428612], [6.674214, 7.922878, 22.502375], [4.855867, 9.611063, 18.127662], [4.855868, 11.45997, 16.220315], [6.674214, 11.866189, 20.838172], [4.855868, 11.586911, 20.294078], [4.855868, 15.133798, 17.884518], [6.674214, 13.580355, 20.595028], [6.674215, 15.413078, 18.428612], [6.674214, 11.731448, 22.502375], [4.855868, 13.419633, 18.127662], [4.855868, 15.26854, 16.220315], [6.674215, 15.674759, 20.838172], [4.855868, 15.39548, 20.294078], [4.855868, 18.942368, 17.884518], [6.674215, 17.388924, 20.595028], [6.674214, 0.178799, 18.428612], [6.674215, 15.540017, 22.502375], [4.855868, 17.228202, 18.127662], [4.855868, 19.077109, 16.220315]]}, "relaxed": {"symbols": ["Cl", "Zr", "N", "N", "Zr", "Cl", "Cl", "Zr", "N", "N", "Zr", "Cl", "Cl", "Zr", "N", "N", "Zr", "Cl", "Cl", "Zr", "N", "N", "Zr", "Cl", "Cl", "Zr", "N", "N", "Zr", "Cl", "Cl", "Zr", "N", "N", "Zr", "Cl", "Cl", "Zr", "N", "N", "Zr", "Cl", "Cl", "Zr", "N", "N", "Zr", "Cl", "Cl", "Zr", "N", "N", "Zr", "Cl", "Cl", "Zr", "N", "N", "Zr", "Cl", "Cl", "Zr", "N", "N", "Zr", "Cl", "Cl", "Zr", "N", "N", "Zr", "Cl", "Mo", "O", "Mo", "O", "O", "O", "O", "O", "Mo", "O", "Mo", "O", "O", "O", "O", "O", "Mo", "O", "Mo", "O", "O", "O", "O", "O", "Mo", "O", "Mo", "O", "O", "O", "O", "O", "Mo", "O", "Mo", "O", "O", "O", "O", "O", "Mo", "O", "Mo", "O", "O", "O", "O", "O", "Mo", "O", "Mo", "O", "O", "O", "O", "O", "Mo", "O", "Mo", "O", "O", "O", "O", "O", "Mo", "O", "Mo", "O", "O", "O", "O", "O", "Mo", "O", "Mo", "O", "O", "O", "O", "O"], "cell": [[7.273387, 0.0, 0.0], [1e-06, 19.042848, 0.0], [0.0, 0.0, 29.48733]], "positions": [[3.668291, 4.069471, 7.054588], [5.484799, 3.018153, 8.839313], [3.665657, 1.954658, 9.285874], [5.48329, 3.031572, 10.978149], [3.666613, 1.974228, 11.428012], [3.65323, 4.090416, 13.200147], [1.848652, 0.877819, 7.074292], [3.668524, -0.160349, 8.868841], [1.850793, 17.823458, 9.32211], [3.670136, -0.141149, 11.011928], [1.850593, 17.844977, 11.465144], [1.863282, 0.947868, 13.213914], [3.667052, 10.449726, 7.09512], [5.484693, 9.3801, 8.870437], [3.666046, 8.314913, 9.297596], [5.484203, 9.371361, 11.012803], [3.667001, 8.304164, 11.43891], [3.659275, 10.402548, 13.253394], [1.848606, 7.2694, 7.065291], [3.668285, 6.200534, 8.840033], [1.850537, 5.135016, 9.272984], [3.669613, 6.198298, 10.978176], [1.84987, 5.138001, 11.416565], [1.862337, 7.229432, 13.203147], [0.031598, 4.069471, 7.054586], [1.848105, 3.018153, 8.839315], [7.302354, 1.954658, 9.285874], [1.846596, 3.031571, 10.978154], [7.303306, 1.974229, 11.428013], [7.289924, 4.090414, 13.200147], [5.485345, 0.87782, 7.074293], [0.031831, -0.160349, 8.868841], [5.487487, 17.823458, 9.32211], [0.033444, -0.141148, 11.011928], [5.487287, 17.844977, 11.465144], [5.499974, 0.947867, 13.213912], [3.668384, 16.754012, 7.103674], [5.485041, 15.714029, 8.898825], [3.666109, 14.655989, 9.346029], [5.483872, 15.726567, 11.046143], [3.666048, 14.663585, 11.488342], [3.66046, 16.810241, 13.264797], [1.848327, 13.605179, 7.114064], [3.666602, 12.549223, 8.899662], [1.848323, 11.488486, 9.333829], [3.666714, 12.547216, 11.046204], [1.848091, 11.48031, 11.476632], [1.85214, 13.603488, 13.275134], [0.030359, 10.449726, 7.095118], [1.848, 9.380101, 8.870435], [7.302738, 8.314913, 9.297597], [1.847511, 9.371361, 11.012798], [7.303695, 8.304164, 11.43891], [7.295967, 10.402548, 13.253393], [5.485299, 7.269401, 7.065291], [0.031592, 6.200534, 8.840032], [5.48723, 5.135018, 9.272981], [0.032919, 6.198298, 10.978175], [5.486563, 5.138001, 11.416564], [5.499031, 7.229432, 13.203147], [0.03169, 16.754013, 7.103673], [1.848347, 15.714029, 8.898825], [7.302803, 14.655989, 9.346029], [1.847179, 15.726566, 11.046141], [7.302742, 14.663585, 11.488343], [7.297152, 16.810241, 13.264798], [5.485021, 13.605179, 7.114063], [0.029909, 12.549223, 8.899662], [5.485017, 11.488485, 9.333827], [0.030021, 12.547216, 11.046204], [5.484784, 11.480311, 11.476632], [5.488833, 13.603488, 13.275135], [2.994404, 0.540971, 20.761383], [1.180596, 0.281344, 20.200482], [1.224835, 3.875027, 17.743814], [3.0097, 2.281758, 20.487022], [3.029805, 4.135841, 18.307481], [2.990896, 0.428119, 22.422827], [1.193058, 2.133236, 18.009068], [1.255402, 3.990272, 16.082435], [3.028764, 4.349803, 20.760352], [1.204939, 4.090261, 20.196649], [1.162023, 7.689764, 17.763064], [3.011343, 6.091884, 20.494657], [2.99242, 7.945378, 18.326707], [3.032946, 4.232781, 22.42145], [1.191212, 5.944891, 18.010953], [1.132664, 7.829345, 16.104083], [2.993722, 8.161053, 20.768649], [1.180005, 7.897852, 20.208048], [1.20683, 11.491816, 17.727323], [3.008088, 9.901225, 20.491513], [3.019287, 11.75709, 18.286931], [2.989756, 8.050392, 22.43033], [1.191385, 9.756637, 18.032666], [1.219697, 11.578315, 16.063553], [3.018962, 11.971617, 20.744267], [1.198357, 11.710319, 20.183677], [1.20053, 15.305444, 17.72108], [3.013692, 13.709733, 20.4565], [3.015539, 15.561027, 18.284355], [3.020701, 11.874683, 22.406669], [1.194893, 13.561316, 17.974927], [1.207584, 15.440468, 16.060557], [3.01532, 15.773719, 20.742159], [1.195586, 15.512931, 20.179521], [1.163912, 19.104521, 17.751267], [3.008468, 17.51675, 20.48075], [2.993335, 0.327595, 18.309902], [3.016077, 15.651761, 22.402895], [1.189066, 17.365896, 18.032178], [1.137493, 0.153896, 16.089048], [6.6311, 0.540976, 20.761387], [4.817288, 0.281345, 20.20048], [4.861529, 3.875033, 17.743818], [6.646393, 2.281751, 20.487029], [6.6665, 4.135842, 18.307478], [6.627586, 0.42812, 22.422826], [4.829751, 2.13323, 18.009071], [4.892093, 3.990271, 16.082436], [6.665458, 4.349797, 20.760357], [4.84163, 4.090262, 20.196648], [4.798715, 7.689765, 17.763063], [6.648036, 6.091887, 20.494662], [6.629115, 7.945379, 18.326708], [6.669638, 4.232779, 22.421455], [4.827905, 5.944898, 18.010952], [4.769359, 7.829351, 16.104085], [6.630416, 8.161049, 20.768649], [4.8167, 7.897851, 20.208049], [4.843522, 11.491821, 17.72732], [6.644782, 9.90123, 20.491521], [6.655984, 11.757087, 18.286934], [6.626449, 8.050391, 22.43033], [4.828077, 9.756649, 18.032675], [4.856392, 11.578311, 16.06355], [6.655655, 11.971617, 20.744282], [4.835054, 11.710322, 20.18368], [4.837222, 15.305446, 17.72108], [6.650386, 13.709733, 20.456499], [6.652231, 15.561028, 18.284357], [6.65741, 11.874711, 22.406689], [4.83159, 13.561316, 17.974926], [4.844278, 15.440469, 16.060555], [6.652014, 15.773721, 20.742159], [4.832282, 15.51293, 20.17952], [4.800605, 19.104516, 17.751268], [6.645158, 17.516749, 20.480752], [6.630026, 0.327596, 18.309901], [6.652775, 15.651759, 22.402892], [4.825761, 17.3659, 18.032178], [4.774185, 0.153897, 16.08905]]}}, "run_times": ["relaxation in r²SCAN+rVV10, in our DFT code (152 atoms): 582 s on 16 vCPUs (Intel Xeon).", "single point in r²SCAN+rVV10, in our DFT code, 3 runs (72 to 152 atoms): 37 to 176 s each on 16 vCPUs (AMD EPYC, Intel Xeon)."]}